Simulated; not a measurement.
{"formula": "SrZnSb", "space_group": "C2/m", "property": "band gap", "method": {"name": "HSE06, without phonons or spin–orbit coupling, but for the values that name the coupling", "program": "dft", "known_error": "In our tests on 27 semiconductors to which it gave under 1 eV, HSE06 missed the measured gap by 0.2 eV on average."}, "notes": ["HSE06's band edges were sought on its k-mesh, at points where the ground state's bands lie at or near their edges, and where its own levels pointed to a narrower gap. So a place that symmetry doesn't fix is usually taken from those bands, and is only rough.", "The change that spin–orbit coupling makes to the gap is from HSE06 made self-consistent with it.", "Coordinates of k are in the reciprocal axes of the conventional cell."], "structure": {"cell": {"a": 11.036, "b": 4.645, "c": 6.903, "beta": 99.2}, "sites": [["Sr", "4i", 0.122, 0, 0.2694], ["Zn", "4i", 0.3976, 0, 0.0644], ["Sb", "4i", 0.1731, 0, 0.7631]], "relaxed_in": "r²SCAN+rVV10", "starting_structure": "a calculated one from the Alexandria database"}, "values": {"band_gap_eV": 0.72, "gap_type": "indirect", "valence_top_at": "near k = (0.99, 0.08, 0.01)", "conduction_bottom_at": "near k = (0.04, 0, −0.37)", "least_direct_gap_eV": 0.98, "least_direct_gap_at": "near k = (0.68, 0, −0.04)", "band_gap_with_spin_orbit_eV": 0.7, "least_direct_gap_with_spin_orbit_eV": 0.94}, "ground_state": {"method": "r²SCAN+rVV10", "program": "dft", "energy_above_hull_meV_per_atom": 90, "band_gap_eV": 0.54, "band_gap_with_spin_orbit_eV": 0.53, "magnetic_order": "none"}, "run_times": {"this_property": ["HSE06 single point with band energies, 2 runs (6 atoms): 11 s (30 k-points, bands at 3 k-points) and 18 s (100 k-points, bands at 8 k-points) on 16 vCPUs (AMD EPYC).", "HSE06+SOC single point with band energies (6 atoms, 30 k-points, bands at 3 k-points): 52 s on 16 vCPUs (AMD EPYC).", "Together these used 22 vCPU-minutes."]}}